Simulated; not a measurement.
{"subject": "Diffusion of one Co adatom on Ta(110) with Cu in a quarter of its top layer", "series": ["Adatoms on Ta(110) with Cu in a quarter of its top layer, in which the adatom changes", "Co adatoms on Ta(110), with a solute in a quarter of its top layer, in which the solute changes"], "substrate": "The cell has Cu₄Ta₆₀ and one adatom, in 11.41 × 11.41 Å at 109°, and is 22.5 Å high. It was cut from the bcc crystal (a = 3.294 Å in r²SCAN+rVV10), with close-packed rows along x, and its lowest 32 atoms are held. The added element's arrangement is a chosen model, p(2×2), and wasn't compared with others, such as mixed, clustered or misfitted ones. The clean slab was relaxed in each semilocal method, also from one random shake, which found nothing lower by over 0.02 eV. No other reconstruction was tried, whatever the real face does.", "method": {"r²SCAN+rVV10": "Plane-wave PAW in the DFT code, with a cutoff of 510 eV (the middle of a smooth one), 3 × 3 k-points centred on Γ, Gaussian smearing of 0.15 eV extrapolated to zero, and a dipole correction. Spin is collinear, with a free moment. Each site and saddle is converged to 0.03 eV/Å on DFT's own forces, and each saddle's DFT curvature along its path is negative or nearly zero, unless a doubt says otherwise. Forces had an SCF tolerance of 1e-6 eV an atom, which is looser than the default. Each energy had the default, and the program's search for lower electronic states.", "PBEsol": "Converged in the same way at its own lattice constant (-0.4%), with a cutoff of 420 eV. Its points began at r²SCAN+rVV10's, and it had no search of its own for other sites or paths.", "RPBE": "Converged in the same way at its own lattice constant (+1.4%), with a cutoff of 420 eV. r²SCAN+rVV10's points didn't give its barriers, so it had a search of its own, from those paths.", "search": "The learned potential PET-OMat-S v1.0.0, corrected to this case's 36 r²SCAN+rVV10 points, proposed the structures. From 13 unlike places it found 2 sites and traced 5 paths between sites, and 5 exchanges with one surface atom, of which DFT followed the lowest if it came within about 0.6 eV of the hops. Every energy here is DFT's, but which sites a saddle joins, and the stability of each point in other directions, rest on that corrected potential.", "left_out": "The energies have no zero-point or thermal part, and no spin–orbit coupling. The cell is neutral, and the surface has no defects but those named."}, "known_errors": ["No measurement on a strained, capped, alloyed or partly covered metal was compared. Against 87 measured barriers on flat faces, mostly of metals, r²SCAN+rVV10's median error is 26% (0.08 eV), more often too high than too low, which misses our mark of 20%. Between cases that share an adatom or a substrate and differ by over 0.1 eV, it has the right order in 169 of 186 pairs, with a mean error of 47% of the mean difference. The measurements have errors too, and those of different laboratories sometimes differ severalfold. On the 67 that all three have, the median errors are 25% in r²SCAN+rVV10, 26% in PBEsol and 19% in RPBE.", "Against 26 measured adsorption energies of metal atoms, nearly all on metals, r²SCAN+rVV10's median error is 26% (0.53 eV; always guessing the measured median gives 15%), and it binds too strongly in 21. That misses our mark of 10%.", "A harder search from other starts, begun on another potential, was made for 24 random cases of this sort. It changed none of 31 barriers by over 0.03 eV, and 2 more had a value in only one of the searches. Rearranged structures are only met by chance, and it met one over 0.1 eV below the usual search's lowest in 1 of those cases. In one its lowest site was 1.6 eV (20%) higher.", "In 15 random cases on flat metals, two more layers with a finer k-mesh and more vacuum changed barriers by a mean of 0.01 eV (2% of their mean size) and at most 0.03 eV, and adsorption energies by a mean of 0.04 eV (1% or less of their mean size) and at most 0.14 eV. In 1 case the larger cell gave no barrier. In one more the two cells' lowest sites were unlike structures, 2.8 eV apart.", "In 11 random cases on flat metals, a wider cell changed barriers by a mean of 0.01 eV (3% of their mean size) and at most 0.07 eV, and adsorption energies by a mean of 0.04 eV (1% of their mean size) and at most 0.11 eV. In one more the two cells' lowest sites were unlike structures, 1.1 eV apart."], "meanings": "An adsorption energy is from the clean slab and the free atom, and is negative where the atom binds. A barrier for hopping is the highest saddle on the lowest route that was found from the adatom's lowest site to a copy of it, less that site's energy. A structure counts as rearranged, and not as a site, if an atom of the slab has left its place, or if the adatom lies over 2 Å below where it would touch the slab from above (by covalent radii). In an exchange the adatom takes a surface atom's place, and that atom becomes the adatom. Its barrier also counts from the lowest site.", "doubts": ["Some of these results are doubtful; see the notes after them."], "energies_eV": {"barrier for hopping, in the easiest direction": {"r²SCAN+rVV10": 0.821, "PBEsol": 0.861, "RPBE": 0.75}, "barrier for exchange with a surface atom": {"r²SCAN+rVV10": 0.637, "RPBE": 0.622}, "adsorption energy": {"r²SCAN+rVV10": -4.46, "PBEsol": -5.297, "RPBE": -4.088}}, "not_found": ["The barrier for exchange with a surface atom isn't given in PBEsol, as a search of its own found a higher barrier from its lowest site."], "agreement_between_methods": ["The barrier for hopping spans 0.111 eV among these 3 methods, or 14% of their mean size.", "The adsorption energy spans 1.209 eV among these 3 methods, or 26% of their mean size.", "Of the easiest hop and exchange, exchange is lower in r²SCAN+rVV10 and RPBE.", "They agree on the sign of each energy that more than one of them gives."], "rates_per_second": {"about": "At 25, 100, 250 and 400 °C, for crossing one copy of that saddle from the site that its barrier counts from, by transition-state theory with no tunnelling or recrossing. Every method takes r²SCAN+rVV10's prefactors, which treat the adatom alone, on a held slab, as a quantum harmonic oscillator. The prefactors haven't been checked against measurements, and an error of 0.1 eV in a barrier changes a rate 49-fold at 25 °C and 5.6-fold at 400 °C.", "hopping, in the easiest direction": {"prefactor": "5.4e12, 5.3e12, 5.3e12, 5.2e12 (from vibrations of 3.7, 5.0 and 5.1 THz at the site, and 3.7 and 4.8 THz across the saddle)", "r²SCAN+rVV10": "7.1e-2, 4.3e1, 6.5e4, 3.7e6", "PBEsol": "1.5e-2, 1.2e1, 2.7e4, 1.9e6", "RPBE": "1.1e0, 3.9e2, 3.1e5, 1.3e7", "fastest_over_slowest": "75, 32, 12, 6.8"}, "exchange with a surface atom": {"prefactor": "5.4e12, 5.3e12, 5.3e12, 5.2e12 (assumed to be that for hopping in the easiest direction, so these rates may be tenfold off or more)", "r²SCAN+rVV10": "9.2e1, 1.3e4, 3.8e6, 8.9e7", "RPBE": "1.6e2, 2.1e4, 5.4e6, 1.2e8", "fastest_over_slowest": "1.8, 1.6, 1.4, 1.3"}}, "routes_in_r²SCAN+rVV10": {"barrier for hopping, in the easiest direction": "Routes of this height span the whole plane. On the corrected potential one of them has 2 moves, of 2.6 and 3.2 Å, and advances by (-5.7, 0.0) Å.", "barrier for exchange with a surface atom": "On the corrected potential the Cu atom that is pushed out ends 3.1 Å from where the adatom was."}, "sites_and_saddles_in_r²SCAN+rVV10": {"lowest site": {"place": "a long bridge (the lattice's own site)", "nearest_neighbours_A": "1 Cu at 2.37, 1 Ta at 2.42, 2 Ta at 2.58", "height_over_the_clean_slab's_outermost_atom_A": 1.36, "most_displaced_atom_of_the_slab": "Ta, by 0.28 Å", "adatom's_Bader_charge_e": -0.48, "adatom's_Hirshfeld_moment_muB": 1.7, "cell's_moment_muB": 1.75, "change_in_the_work_function_eV": -0.05, "atoms_around_the_adatom_A": "Co 0.00 0.00 0.00; Cu -1.04 -1.46 -1.55; Ta 1.16 1.64 -1.35; Ta 1.83 -1.17 -1.39; Ta -1.72 1.33 -1.39; Ta 0.07 0.10 -3.54"}, "saddle of the hop": {"energy_over_the_lowest_site_eV": 0.821, "place": "a short bridge", "nearest_neighbours_A": "1 Ta at 2.42, 1 Ta at 2.43", "height_over_the_clean_slab's_outermost_atom_A": 1.87, "most_displaced_atom_of_the_slab": "Ta, by 0.12 Å", "adatom's_Bader_charge_e": -0.4, "adatom's_Hirshfeld_moment_muB": 1.85, "cell's_moment_muB": 1.75, "change_in_the_work_function_eV": -0.16, "adatom's_rough_share_of_the_motion_along_the_path": 0.92, "atoms_around_the_adatom_A": "Co 0.00 0.00 0.00; Ta 0.65 -1.31 -1.93; Ta -0.34 1.48 -1.90; Cu -2.17 -1.27 -2.03; Ta 2.47 1.36 -1.85; Ta -3.15 1.38 -1.92"}, "saddle of the exchange": {"energy_over_the_lowest_site_eV": 0.637, "nearest_neighbours_A": "1 Cu at 2.18, 1 Ta at 2.31, 1 Ta at 2.35, 1 Ta at 2.50", "height_over_the_clean_slab's_outermost_atom_A": -0.03, "most_displaced_atom_of_the_slab": "Cu, by 1.02 Å, with its neighbours 1 Co at 2.18, 1 Ta at 2.45, 1 Ta at 2.48, 1 Ta at 2.70, 1 Ta at 2.88 Å", "adatom's_Bader_charge_e": -0.89, "adatom's_Hirshfeld_moment_muB": 0.49, "cell's_moment_muB": 0.31, "change_in_the_work_function_eV": 0.11, "adatom's_rough_share_of_the_motion_along_the_path": 0.4, "atoms_around_the_adatom_A": "Co 0.00 0.00 0.00; Cu 1.80 -1.23 0.13; Ta -0.06 2.31 0.04; Ta -2.11 -1.03 0.05; Ta -1.02 0.59 -2.20; Ta 1.85 0.57 -2.12; Ta -0.02 -2.12 -2.05; Ta 2.82 1.86 0.06; Ta -2.87 1.79 0.00; Ta -1.06 -3.67 0.06; Ta 0.97 3.27 -2.25; Ta 1.79 -3.71 0.01; Ta 2.87 -2.14 -2.18"}, "end of the exchange": {"nearest_neighbours_A": "1 Cu at 2.37, 1 Ta at 2.50, 1 Ta at 2.62, 2 Ta at 2.72, 1 Ta at 2.78, 1 Ta at 2.79", "height_over_the_clean_slab's_outermost_atom_A": -0.27, "most_displaced_atom_of_the_slab": "Cu, by 2.25 Å, with its neighbours 1 Co at 2.37, 1 Ta at 2.61, 2 Ta at 2.74 Å", "place": "in the place of the atom that it pushed out", "adatom's_Bader_charge_e": -0.79, "adatom's_Hirshfeld_moment_muB": 1.31, "cell's_moment_muB": 1.51, "change_in_the_work_function_eV": -0.05, "atoms_around_the_adatom_A": "Co 0.00 0.00 0.00; Cu 0.83 1.18 1.88; Ta -0.88 -1.25 -1.98; Ta 1.01 1.43 -1.95; Ta -2.71 0.11 0.22; Ta 1.00 -2.52 0.22; Ta -0.79 2.66 0.24; Ta 2.77 0.14 0.24; Ta -1.85 1.45 -1.99; Ta 1.99 -1.26 -1.99; Ta -1.82 -2.58 0.27; Ta 2.02 2.86 0.29"}, "other site 1": {"energy_over_the_lowest_site_eV": 0.258, "place": "0.3 Å from a threefold site", "nearest_neighbours_A": "2 Ta at 2.42, 1 Ta at 2.49", "height_over_the_clean_slab's_outermost_atom_A": 1.67, "most_displaced_atom_of_the_slab": "Ta, by 0.08 Å", "adatom's_Bader_charge_e": -0.63, "adatom's_Hirshfeld_moment_muB": 1.41, "cell's_moment_muB": 1.45, "change_in_the_work_function_eV": -0.12, "atoms_around_the_adatom_A": "Co 0.00 0.00 0.00; Ta -0.57 -1.61 -1.72; Ta 1.32 1.07 -1.72; Ta -1.56 1.10 -1.60; Cu 2.25 -1.59 -1.83; Ta 0.38 -0.27 -3.94"}}, "in_the_other_searches": {"RPBE": {"lowest site": {"place": "0.2 Å from a threefold site", "nearest_neighbours_A": "2 Ta at 2.41, 1 Ta at 2.46", "size_of_the_adatom's_moment_muB": 0.0}, "saddle of the easiest hop": {"place": "0.2 Å from a short bridge", "nearest_neighbours_A": "1 Ta at 2.36, 1 Ta at 2.39", "size_of_the_adatom's_moment_muB": 1.27}}}, "clean_surface": {"work_function_eV": {"r²SCAN+rVV10": 4.48, "PBEsol": 4.44, "RPBE": 4.19}, "top_layer's_d_band_centre_from_the_Fermi_level_eV": {"r²SCAN+rVV10": {"Cu": -2.94, "Ta": 1.08}}}, "free_atom": {"moment_muB": {"r²SCAN+rVV10": 3.0, "PBEsol": 3.0, "RPBE": 3.0}}, "notes_on_the_results": {"doubts": ["The search met a structure in which the atom has gone beneath the surface, or displaced or reacted with its atoms, and which is 0.49 eV lower in RPBE. So any barriers are those of a metastable adatom, and the barrier to that structure, which wasn't calculated, may be lower.", "The methods give the adatom unlike spins at its lowest site, with 1.7 μB in r²SCAN+rVV10, 0.9 μB in PBEsol and 0.0 μB in RPBE."]}, "run_times": ["r²SCAN+rVV10 relaxation of a bulk metal in the DFT code (1 atoms): 12 s on 8 vCPUs (AMD EPYC).", "r²SCAN+rVV10 relaxation of a clean slab (64 atoms): 868 s on 16 vCPUs (AMD EPYC).", "search for sites and paths on the learned potential PET-OMat-S v1.0.0 (65 atoms): 301 s on 8 vCPUs (Intel Xeon).", "r²SCAN+rVV10 single points that steer the search in the DFT code, 7 runs (65 atoms): 1,267 to 1,834 s each on 16 vCPUs (AMD EPYC 9755, Intel Xeon 6975P-C, Intel Xeon Platinum 8488C).", "search for sites and paths on the learned potential PET-OMat-S v1.0.0, corrected to the DFT points so far, 9 runs (65 atoms): 156 to 636 s each on 8 vCPUs (AMD EPYC, Intel Xeon).", "r²SCAN+rVV10 points that settle a minimum, and its search for lower states, in the DFT code, 3 runs (65 atoms): 2,081 to 4,650 s each on 16 vCPUs (AMD EPYC, Intel Xeon).", "r²SCAN+rVV10 points that settle a saddle, and its search for lower states, in the DFT code, 3 runs (65 atoms): 103 to 125 s each on one H100.", "r²SCAN+rVV10 single point of a clean slab, with the search for lower states, in the DFT code (64 atoms): 2,091 s on 16 vCPUs (AMD EPYC 9755).", "r²SCAN+rVV10 states of a free atom in the DFT code (1 atoms): 152 s on 8 vCPUs (AMD EPYC).", "r²SCAN+rVV10 single points for the adatom's vibrations in the DFT code, 2 runs (65 atoms): 3,480 to 3,520 s each on 16 vCPUs (AMD EPYC 9755, Intel Xeon 6975P-C).", "PBEsol relaxation of a bulk metal in the DFT code (1 atoms): 8 s on 8 vCPUs (AMD EPYC).", "PBEsol relaxation of a clean slab, 2 runs (64 atoms): 83 to 957 s each on 16 vCPUs (Intel Xeon).", "PBEsol single point of a clean slab, with the search for lower states, in the DFT code (64 atoms): 557 s on 16 vCPUs (Intel Xeon).", "PBEsol states of a free atom in the DFT code (1 atoms): 26 s on 8 vCPUs (AMD EPYC).", "PBEsol points that settle a minimum, and its search for lower states, in the DFT code, 2 runs (65 atoms): 922 to 1,900 s each on 16 vCPUs (AMD EPYC, Intel Xeon).", "PBEsol points that settle a saddle, and its search for lower states, in the DFT code (65 atoms): 1,649 s on 16 vCPUs (Intel Xeon).", "PBEsol points that settle a saddle, and its search for lower states, in the DFT code (65 atoms): 56 s on one H100.", "RPBE relaxation of a bulk metal in the DFT code (1 atoms): 9 s on 8 vCPUs (AMD EPYC).", "RPBE relaxation of a clean slab, 2 runs (64 atoms): 43 to 898 s each on 16 vCPUs (AMD EPYC, Intel Xeon 6975P-C).", "RPBE single point of a clean slab, with the search for lower states, in the DFT code (64 atoms): 1,324 s on 16 vCPUs (AMD EPYC 9755).", "RPBE states of a free atom in the DFT code (1 atoms): 30 s on 8 vCPUs (AMD EPYC).", "RPBE points that settle a minimum, and its search for lower states, in the DFT code, 2 runs (65 atoms): 631 to 6,945 s each on 16 vCPUs (AMD EPYC, Intel Xeon).", "RPBE points that settle a saddle, and its search for lower states, in the DFT code (65 atoms): 1,075 s on 16 vCPUs (Intel Xeon).", "RPBE points that settle a saddle, and its search for lower states, in the DFT code, 2 runs (65 atoms): 48 to 54 s each on one H100.", "RPBE single points that steer the search in the DFT code, 7 runs (65 atoms): 13 to 33 s each on one H100.", "RPBE points that settle a minimum, and its search for lower states, in the DFT code, 2 runs (65 atoms): 46 to 50 s each on one H100."]}